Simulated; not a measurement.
{"formula": "YMn2CP", "space_group": "Cmcm", "property": "altermagnetism and spin splitting", "method": {"name": "r²SCAN", "program": "dft", "known_error": "Its classing of a given order agreed with a second analysis for all 137 antiferromagnets in our tests, so it is as sure as the calculated order and structure."}, "notes": ["The remaining notes are on the crystal's structure and ground state.", "r²SCAN can give a metal moments that are too large, or that the real one lacks, and can choose the wrong order."], "caution": "The crystal's structure or ground state is in some doubt; see the notes after the results.", "values": {"is_altermagnet": false, "largest_spin_moment_within_a_sphere_μB": 2.4, "best_other_order_less_best_altermagnet_meV_per_magnetic_atom": -135}, "structure": {"cell": {"a": 3.647, "b": 10.941, "c": 7.019}, "sites": [["Y", "4c", 0, 0.4609, 0.25], ["Mn", "8f", 0, 0.1673, 0.0552], ["C", "4a", 0, 0, 0], ["P", "4c", 0, 0.735, 0.25]], "relaxed_in": "r²SCAN", "starting_structure": "a calculated one, made by putting other elements into a structure from the Materials Project or the Crystallography Open Database and relaxing it with the learned potential PET-OMat"}, "ground_state": {"method": "r²SCAN", "program": "dft", "energy_above_hull_meV_per_atom": 67, "magnetic_order": "antiferromagnetic"}, "notes_on_the_results": {"notes": ["In the calculated order, spins are opposed in all of the Mn–Mn pairs at 2.68 Å and in all at 2.73 Å. The real crystal's pattern can be another.", "It isn't an altermagnet, since an inversion takes one spin's atoms to the other's, which makes the two spins' bands the same at every k-point. Of the orders that were searched, the best altermagnet lies 135 meV per Mn higher. That compares the best order of each sort on the structure and k-points of the search's rougher runs, and so leaves out what each gains by relaxing.", "The remaining notes are on the crystal's structure and ground state.", "The ground state's bands, in r²SCAN, touch or overlap only slightly, and that functional can close a real gap."]}}